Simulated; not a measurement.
{"formula": "AgNiF3", "space_group": "Pnma", "property": "magnetic ground state among collinear orders", "method": {"name": "r²SCAN+U (U = 2.4 eV on Ni)", "program": "dft", "known_error": "On oxides and halides with a U in our tests, it told rightly whether a magnet has a net moment or is an antiferromagnet in 158 of 184, missed measured ordered moments by 0.3 μB on average, and gave an order to 10 of 11 that really have none. Its competing phases and elements may have used any of our builds. Put on one zero, their energies agreed within 0.13 meV per atom in nine of ten, but about one magnetic run in fifty ended in another state."}, "notes": ["The moments are spins alone, and a site's is that within a sphere whose radius is about 0.4 of its atom's shortest bond.", "In our tests on five chlorides and bromides, the gap in r²SCAN with a U was up to 1.5 eV too narrow. We have tested no fluoride, whose gap may be several eV too narrow."], "caution": "Some of these results are doubtful; see the notes after them.", "values": {"magnetic_order": "antiferromagnetic", "kind_of_order_is_decided_in_this_method": true, "net_moment_μB_per_formula_unit": 0.0, "site_moments_μB": {"Ni": [1.74, -1.74]}, "list_of_orders": [{"order": "the ground state's order (spins opposed in all of the Ni–Ni pairs at 3.93 Å and none at 5.56 Å)", "energy_meV_per_magnetic_atom": -51}, {"order": "spins opposed in 5/6 of the Ni–Ni pairs at 3.93 Å and 1/3 at 5.56 Å", "energy_meV_per_magnetic_atom": -43}, {"order": "spins opposed in 2/3 of the Ni–Ni pairs at 3.93 Å and 2/3 at 5.56 Å", "energy_meV_per_magnetic_atom": -35}, {"order": "spins opposed in 2/3 of the Ni–Ni pairs at 3.93 Å and half at 5.56 Å", "energy_meV_per_magnetic_atom": -35}, {"order": "parallel spins", "energy_meV_per_magnetic_atom": 0}]}, "structure": {"cell": {"a": 5.564, "b": 7.849, "c": 5.566}, "sites": [["Ag", "4c", 0.0311, 0.25, 0.4935], ["Ni", "4a", 0, 0, 0], ["F", "4c", 0.4879, 0.25, 0.5759], ["F", "8d", 0.214, 0.5391, 0.7138]], "relaxed_in": "r²SCAN+U (U = 2.4 eV on Ni)", "starting_structure": "a calculated one from the Alexandria database"}, "ground_state": {"method": "r²SCAN+U", "program": "dft", "energy_above_hull_meV_per_atom": 0}, "notes_on_the_results": {"notes": ["By their coarse meshes of k-points, the list's energies can be several meV off.", "Spins are opposed in all of the Ni–Ni pairs at 3.93 Å and in none at 5.56 Å. The spins form alternating (110) layers, 2.3 Å apart. The pairs that F bridges at over 140° are Ni–F–Ni at 3.93 Å (155 to 156°), all opposed.", "This is the lowest state found from 18 collinear starts. The list's distances and energies, per Ni, are from rougher runs with fewer k-points, on the structure relaxed from parallel spins. With the full k-points, and relaxed only where that promised a gain, this state lies 51 meV per Ni below parallel spins. Relaxing this order promised next to no gain, so its structure is the one to which the parallel start relaxed. The list leaves out further states, from −26 up."]}}